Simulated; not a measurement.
{"formula": "Sr5Ge2P6", "space_group": "Pbam", "property": "orbital make-up of the electronic states", "method": {"name": "r²SCAN+rVV10, with Löwdin's projections of the states", "program": "our DFT code", "known_error": "In our tests on 61 crystals, our DFT code and VASP agreed within 0.05 eV on a centre and 1 point on a share nine times in ten, but another choice of orbitals often changes a share by 10 to 60% of itself, and typically moves a centre by 0.1 eV, or by 0.3 for an early metal's d and 0.7 for a metal's p."}, "notes": ["Our DFT code projects the states on free atoms' orbitals, made orthogonal by Löwdin's method, and our own script averages over energy, so counts and shares are approximate.", "A shell's centre is the mean energy of the middle 80% of its filled states, over all its element's atoms, and its marks are the means around their 10% and 90% points. Its count includes its share of the bonds, so a formally empty shell has one too.", "Energies are from the Fermi level, and states are counted down to −17 eV. A shell may have gaps between its marks, so its centre is a mean and needn't be a level. Weight in a distant band can pull a mark far out, and the centre too.", "Densities of states are of both spins, and are converged to about 5%, except beside narrow peaks and in dips. Those at the Fermi level are averaged over about 0.1 eV, so beside a steep edge they take in its tail.", "The rest of the states lies in shells that aren't named, such as most elements' outer s, or in no orbital, as between the atoms. Most metals' empty p shells aren't projected on, so their neighbours' counts and shares take in part of that weight.", "The empty d shell of Sr is projected on for the shares, and not for the counts.", "The d shell of Sr is wide enough to take in part of the neighbours' states, so its weight at the Fermi level can be too high."], "caution": "The crystal's structure or ground state is in some doubt; see the notes after the results.", "values": {"filled_shells": {"Ge 4s": {"electrons_per_atom": 1.3, "centre_eV": -9.51, "lower_mark_eV": -12.0, "upper_mark_eV": -6.1}, "Ge 4p": {"electrons_per_atom": 2.5, "centre_eV": null, "lower_mark_eV": null, "upper_mark_eV": -2.5}, "P 3p": {"electrons_per_atom": 4.4, "centre_eV": -2.0, "lower_mark_eV": -4.4, "upper_mark_eV": -0.6}}, "states_at_the_fermi_level_per_eV_per_atom": 0.022, "mean_states_per_eV_per_atom_in_ranges_from_the_fermi_level": {"−1.5 to 0 eV": 0.61, "−0.3 to 0 eV": 0.15, "0 to 0.3 eV": 0.009, "0 to 1.5 eV": 0.13}, "shares_at_the_fermi_level_percent": {"P 3p": 86, "Sr 4d": 10, "Ge 4s": 1, "Ge 4p": 1, "the rest": 3}, "states_at_the_fermi_level_per_eV_per_atom_of_its_element": {"Sr 4d": 0.006, "Ge 4s": 0.001, "Ge 4p": 0.001, "P 3p": 0.041}}, "structure": {"cell": {"a": 11.529, "b": 14.184, "c": 4.021}, "sites": [["Sr", "2a", 0, 0, 0], ["Sr", "4g", 0.0727, 0.2474, 0], ["Sr", "4g", 0.1613, 0.5028, 0], ["Ge", "4h", 0.1763, 0.7118, 0.5], ["P", "4g", 0.1801, 0.8176, 0], ["P", "4h", 0.016, 0.6134, 0.5], ["P", "4h", 0.1649, 0.1011, 0.5]], "relaxed_in": "r²SCAN+rVV10", "starting_structure": "a calculated one from the Alexandria database"}, "ground_state": {"method": "r²SCAN+rVV10", "program": "our DFT code", "energy_above_hull_meV_per_atom": 67, "magnetic_order": "none"}, "notes_on_the_results": {"notes": ["Part of Ge 4p lies far down, among the s bands, which pull its lower mark down to −9.9 eV, and can pull its centre too, which comes out at −4.87 eV, so neither is given as a value.", "Within 1.5 eV of the Fermi level the density of states, per eV and atom and averaged over about 0.1 eV, is highest (1.05) at −1.45 eV. It stays above half of that from −1.98 to −0.73 eV, which reaches beyond those 1.5 eV. Within 1.5 eV of the Fermi level it is lowest (0.009) at +0.15 eV.", "The remaining notes are on the crystal's structure and ground state.", "Another structure of this formula, one built by analogy with a form of Sr₅Sn₂P₆, in space group Pbam too but with its atoms arranged differently, lies 19 meV per atom below the crystal.", "The ground state's bands, in r²SCAN+rVV10, touch or overlap only slightly, and that functional can close a real gap."]}, "run_times": {"this_property": ["Our DFT code, r²SCAN+rVV10 single point with density of states, 2 runs (26 atoms, 81 k-points, 480-point k-mesh for the density of states): 67 to 79 s each on 16 vCPUs (AMD EPYC).", "Of these, the runs added for the analysis of the shells (methods run: r²SCAN+rVV10) used 18 vCPU-minutes.", "Of these, the runs added for the analysis of the Fermi level (methods run: r²SCAN+rVV10) used 21 vCPU-minutes.", "A calculation may also rest on runs that weren't added for it."]}}